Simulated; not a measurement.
{"material": "amorphous SiO₂/largely crystalline HfO₂ with an oxide layer of 50% Ca and 50% Sm", "family": "dipole layers between amorphous silica and largely crystalline hafnia", "design": {"dopant": "Sm", "codopant": "Ca", "share": 50}, "added_cations_1e14_per_cm2": {"Ca": 3.63, "Sm": 3.63}, "method": "Learned potentials made this structure. NEP89 quenched the two films, and PET-MAD relaxed them, and then, with every mass set to 25 u, melted the middle of the stack at 5000 K, held it at 3200 K for 4.5 ps, cooled it to 1400 K in 9 ps and then to 100 K, and relaxed it. r²SCAN in our DFT code at 500 eV (PAW, Γ point, dipole correction) then relaxed it for up to 12 steps, towards 0.12 eV/Å. Atoms tagged 0 stayed where the potentials put them, and those tagged 2 moved as one body. The undoped stacks' and crystalline oxides' values were calculated beforehand in our DFT code, with the same PAW files. A threshold shift is the vacuum step of a blank, which is the same stack with a layer of HfO₂, less this stack's. The learned potential is poor for open 4f shells, so it melted Y in place of Sm, and only the DFT relaxation tells the two apart. There Sm is trivalent, with its 4f electrons held in the core, so their levels are left out of the gap.", "check_against_measurements": "This method missed its check: for six elements, differences between mean shifts were 0.32 V off, where 0.25 was allowed and predicting no change gives 0.44. That supports a large change's direction, and not its size. The other quantities are unchecked. No measured shift was compared for Ca. No measured shift was compared for Sm.", "limits": "There is no silicon channel, gate metal or fixed charge, and the layer was put at the interface by hand. The potentials have no explicit long-range electrostatics. PET-MAD's energies favour large dipoles more than r²SCAN's do, so it probably exaggerates differences between layers. The slab's free faces can set its gap. The melt's height is fixed by an assumed volume for each oxide, which the added thickness mostly repeats.", "note": "This is one small glass. Its step scatters from glass to glass by 0.6 to 1.2 V, depending on the layer, so only the mean of many is a prediction. A state's shares are as our DFT code divides it among the atoms, and another division would give other shares.", "caution": "Some of these results are doubtful; see the notes after them.", "zero_of_the_shifts": "The blank only adds HfO₂ to HfO₂, which should shift nothing, yet its vacuum step lies 0.26 ± 0.05 V from that of the stack with no layer, for an unknown cause. So the zero of these shifts is unsure by about that much, and those from the blank were mostly more negative than the measured ones.", "threshold_shift_of_all_cells_V": {"mean": -0.645, "standard_error": 0.078, "cells": 128, "mean_from_the_stack_with_no_layer": -0.38}, "r2SCAN": {"vacuum_step_hafnia_less_silica_eV": 0.079, "slab_gap_eV": 3.875, "highest_filled_state_shares": {"O": 0.92, "Si": 0.0, "Hf": 0.02, "Sm": 0.02, "Ca": 0.03}, "lowest_empty_state_shares": {"O": 0.66, "Si": 0.18, "Hf": 0.03, "Sm": 0.05, "Ca": 0.09}, "threshold_shift_V": -1.756, "largest_force_left_eV_per_angstrom": 0.061, "dopants": {"Ca": {"effective_coordination_number": 4.31, "oxygen_bond_angstrom": 2.312, "share_of_its_oxygens_on_Si": 0.76, "share_of_its_oxygens_on_Hf": 0.18}, "Sm": {"effective_coordination_number": 5.6, "oxygen_bond_angstrom": 2.354, "share_of_its_oxygens_on_Si": 0.33, "share_of_its_oxygens_on_Hf": 0.67}}, "Si_O_Si_bridges": 43, "oxygens_on_one_Si": 10, "O_O_bonds": 0}, "structure_from_the_learned_potentials": {"cell_angstrom": [10.5, 10.5, 29.0], "elements": "O O O O Si O O Si Si Si O O Si O O O O Si Si O O O O O Si Si O Si O O O O O Si Si Si O Si Si Si Si O O O O O O Si O O O O O O O O O O Si Si Si O O Si O O Si O O O Si O O O Hf O O Hf O O O Hf O O Hf O Hf Hf O O O O Hf Hf Hf O O O Hf Hf O O O O O O O Hf Hf Hf Hf O O Hf Hf O O O O Hf O O Hf Hf O Hf O Hf O O O Hf O O O O O O Hf O O O O O O O Sm Sm Ca O O O Ca Ca O O Ca O Sm Sm O O", "tags": "010010111110011101101110100110101000000001110010011010100001000001101110212112121222212221121112211222222211111112221111121121121212121222221211111111111111111111", "positions_angstrom": [[6.782, 2.084, 7.446], [9.685, 6.134, 12.885], [2.41, 1.189, 8.243], [6.141, 0.869, 5.206], [0.982, 8.638, 13.721], [6.708, 7.78, 6.475], [5.149, 8.042, 12.055], [10.405, 1.98, 10.946], [10.126, 4.965, 9.691], [5.658, 9.137, 13.215], [2.036, 3.536, 14.608], [4.824, 8.987, 5.327], [7.979, 6.825, 6.893], [4.811, 2.486, 11.898], [4.658, 5.961, 10.104], [8.593, 5.496, 10.008], [10.348, 5.186, 8.128], [2.376, 0.478, 9.675], [8.272, 7.124, 9.767], [9.706, 1.882, 7.848], [1.378, 1.339, 10.65], [7.141, 8.781, 13.693], [10.182, 3.446, 10.261], [5.014, 4.557, 7.643], [5.905, 1.951, 12.999], [10.426, 5.354, 6.513], [1.465, 5.712, 6.061], [3.29, 10.178, 14.877], [2.054, 9.426, 9.344], [2.702, 5.34, 8.338], [0.577, 5.898, 10.618], [10.083, 3.88, 5.956], [5.7, 2.944, 14.26], [9.359, 0.531, 8.683], [7.016, 2.098, 5.833], [4.957, 0.007, 5.934], [5.346, 5.989, 5.384], [6.513, 0.741, 8.303], [1.21, 9.049, 7.966], [5.143, 7.518, 5.994], [9.977, 2.309, 6.302], [6.754, 7.448, 10.124], [9.306, 7.854, 10.795], [10.225, 1.996, 12.514], [9.336, 6.486, 6.017], [7.905, 10.429, 8.322], [3.774, 0.723, 10.389], [2.366, 6.455, 7.211], [0.948, 1.643, 5.967], [5.763, 0.274, 12.909], [6.065, 1.398, 9.723], [7.331, 5.355, 7.082], [9.985, 9.205, 13.943], [8.602, 1.874, 5.493], [4.064, 3.377, 9.629], [1.222, 7.476, 7.757], [6.362, 3.542, 5.433], [3.753, 7.246, 6.857], [2.174, 0.802, 6.647], [5.714, 6.727, 11.18], [5.979, 4.816, 6.363], [10.334, 9.829, 8.242], [5.356, 10.391, 7.532], [4.13, 4.898, 8.959], [1.809, 9.721, 6.619], [2.051, 9.914, 13.778], [4.706, 2.063, 10.346], [3.577, 0.885, 5.827], [9.372, 0.896, 10.265], [6.471, 5.671, 12.117], [10.413, 6.97, 11.684], [8.545, 7.534, 8.212], [7.608, 5.571, 21.967], [9.502, 6.031, 16.194], [2.356, 6.69, 22.264], [2.402, 6.853, 20.114], [2.37, 1.688, 20.126], [9.358, 1.438, 22.265], [7.873, 1.769, 18.168], [7.606, 8.097, 21.775], [5.677, 4.93, 16.203], [4.106, 4.106, 23.364], [4.098, 2.849, 21.781], [5.857, 8.062, 23.727], [2.356, 1.441, 22.265], [7.651, 4.33, 17.794], [5.858, 6.688, 22.259], [4.106, 9.355, 23.362], [2.359, 5.256, 23.794], [7.465, 9.776, 18.364], [8.409, 3.956, 14.623], [0.603, 8.096, 21.778], [7.697, 8.176, 19.635], [7.048, 3.508, 15.961], [4.012, 2.997, 19.643], [5.86, 5.254, 23.787], [0.604, 2.847, 21.783], [4.709, 9.735, 18.631], [5.944, 0.761, 18.159], [5.858, 1.439, 22.264], [9.357, 2.811, 23.735], [2.354, 8.063, 23.733], [5.856, 0.003, 23.79], [2.358, 0.005, 23.791], [4.106, 0.324, 21.972], [7.606, 2.846, 21.78], [9.367, 4.231, 19.739], [9.436, 5.698, 18.154], [7.685, 3.144, 19.637], [0.594, 3.034, 19.591], [4.01, 8.203, 19.668], [4.136, 6.943, 18.06], [4.486, 9.092, 14.392], [0.606, 9.352, 23.362], [7.607, 9.351, 23.361], [9.358, 0.001, 23.792], [0.628, 4.379, 17.902], [2.31, 9.339, 19.769], [7.545, 6.856, 18.113], [9.344, 0.362, 18.667], [9.326, 6.92, 20.014], [7.607, 0.322, 21.973], [2.311, 5.565, 18.393], [5.838, 5.584, 18.217], [9.356, 8.06, 23.73], [0.568, 8.305, 19.624], [2.295, 4.168, 19.882], [7.608, 4.105, 23.36], [5.848, 1.689, 19.989], [9.356, 5.254, 23.789], [4.061, 4.36, 18.121], [0.607, 4.103, 23.367], [0.457, 1.639, 18.166], [5.856, 2.814, 23.732], [9.338, 9.439, 20.104], [0.607, 0.32, 21.972], [0.609, 5.569, 21.974], [2.356, 2.813, 23.737], [9.359, 6.688, 22.26], [4.098, 8.099, 21.778], [9.37, 1.706, 20.21], [4.106, 5.573, 21.972], [6.005, 1.873, 16.491], [0.294, 9.585, 18.046], [0.681, 6.888, 18.202], [2.6, 5.485, 16.347], [3.854, 3.279, 15.916], [0.816, 5.243, 15.224], [1.991, 1.878, 13.241], [5.859, 7.197, 20.088], [3.555, 1.237, 14.771], [5.944, 4.278, 19.764], [8.556, 0.114, 12.792], [3.456, 7.454, 15.895], [3.943, 1.812, 17.964], [1.024, 8.024, 12.18], [8.685, 7.466, 14.681], [2.892, 9.643, 16.324], [2.285, 0.302, 18.194], [8.111, 4.303, 12.584], [1.434, 7.416, 14.681], [7.416, 2.174, 12.456]]}, "structure_after_r2SCAN": {"cell_angstrom": [10.5, 10.5, 29.0], "elements": "O O O O Si O O Si Si Si O O Si O O O O Si Si O O O O O Si Si O Si O O O O O Si Si Si O Si Si Si Si O O O O O O Si O O O O O O O O O O Si Si Si O O Si O O Si O O O Si O O O Hf O O Hf O O O Hf O O Hf O Hf Hf O O O O Hf Hf Hf O O O Hf Hf O O O O O O O Hf Hf Hf Hf O O Hf Hf O O O O Hf O O Hf Hf O Hf O Hf O O O Hf O O O O O O Hf O O O O O O O Sm Sm Ca O O O Ca Ca O O Ca O Sm Sm O O", "tags": "010010111110011101101110100110101000000001110010011010100001000001101110212112121222212221121112211222222211111112221111121121121212121222221211111111111111111111", "positions_angstrom": [[6.782, 2.084, 7.446], [9.687, 6.106, 12.919], [2.41, 1.189, 8.243], [6.141, 0.869, 5.206], [1.039, 8.626, 13.607], [6.708, 7.78, 6.475], [5.156, 8.071, 11.945], [10.381, 1.98, 10.93], [10.078, 4.932, 9.681], [5.726, 9.127, 13.092], [2.111, 3.474, 14.4], [4.824, 8.987, 5.327], [7.979, 6.825, 6.893], [4.872, 2.503, 11.866], [4.626, 5.961, 10.085], [8.546, 5.46, 9.952], [10.348, 5.186, 8.128], [2.37, 0.473, 9.674], [8.244, 7.082, 9.753], [9.706, 1.882, 7.848], [1.346, 1.328, 10.608], [7.222, 8.785, 13.529], [10.167, 3.406, 10.195], [5.014, 4.557, 7.643], [6.025, 1.895, 12.867], [10.426, 5.354, 6.513], [1.465, 5.712, 6.061], [3.376, 10.145, 14.685], [2.071, 9.42, 9.33], [2.702, 5.34, 8.338], [0.525, 5.85, 10.615], [10.083, 3.88, 5.956], [6.049, 2.99, 14.068], [9.359, 0.531, 8.683], [7.016, 2.098, 5.833], [4.957, 0.007, 5.934], [5.346, 5.989, 5.384], [6.513, 0.741, 8.303], [1.21, 9.049, 7.966], [5.143, 7.518, 5.994], [9.977, 2.309, 6.302], [6.715, 7.404, 10.038], [9.246, 7.799, 10.812], [10.245, 1.995, 12.495], [9.336, 6.486, 6.017], [7.905, 10.429, 8.322], [3.745, 0.74, 10.421], [2.366, 6.455, 7.211], [0.948, 1.643, 5.967], [5.795, 0.252, 12.773], [6.033, 1.389, 9.701], [7.331, 5.355, 7.082], [10.077, 9.263, 13.872], [8.602, 1.874, 5.493], [4.046, 3.373, 9.612], [1.222, 7.476, 7.757], [6.362, 3.542, 5.433], [3.753, 7.246, 6.857], [2.174, 0.802, 6.647], [5.697, 6.722, 11.138], [5.979, 4.816, 6.363], [10.334, 9.829, 8.242], [5.356, 10.391, 7.532], [4.13, 4.898, 8.959], [1.809, 9.721, 6.619], [2.158, 9.857, 13.568], [4.692, 2.068, 10.333], [3.577, 0.885, 5.827], [9.364, 0.871, 10.262], [6.416, 5.685, 12.107], [10.371, 6.92, 11.684], [8.545, 7.534, 8.212], [7.621, 5.592, 21.77], [9.42, 6.062, 16.072], [2.369, 6.711, 22.067], [2.432, 6.864, 19.916], [2.388, 1.726, 19.924], [9.371, 1.459, 22.068], [7.89, 1.926, 17.823], [7.619, 8.118, 21.578], [5.853, 4.755, 16.122], [4.119, 4.127, 23.167], [4.111, 2.871, 21.584], [5.87, 8.084, 23.53], [2.369, 1.462, 22.068], [7.722, 4.417, 17.753], [5.872, 6.71, 22.062], [4.119, 9.376, 23.165], [2.372, 5.277, 23.596], [7.471, 9.859, 18.183], [8.693, 3.648, 14.787], [0.616, 8.117, 21.58], [7.695, 8.226, 19.444], [7.256, 3.262, 16.06], [4.035, 3.047, 19.473], [5.873, 5.276, 23.59], [0.618, 2.868, 21.586], [4.705, 9.763, 18.461], [5.923, 0.758, 17.968], [5.871, 1.46, 22.066], [9.37, 2.832, 23.538], [2.367, 8.084, 23.536], [5.87, 0.024, 23.593], [2.371, 0.026, 23.594], [4.119, 0.345, 21.774], [7.619, 2.868, 21.582], [9.417, 4.266, 19.628], [9.443, 5.739, 18.018], [7.718, 3.184, 19.487], [0.601, 3.066, 19.408], [4.014, 8.201, 19.474], [4.155, 6.978, 17.841], [4.59, 9.061, 14.284], [0.62, 9.373, 23.165], [7.62, 9.372, 23.163], [9.371, 0.022, 23.595], [0.612, 4.418, 17.693], [2.305, 9.343, 19.561], [7.54, 6.957, 17.901], [9.335, 0.399, 18.437], [9.318, 6.968, 19.816], [7.621, 0.343, 21.776], [2.324, 5.592, 18.196], [5.877, 5.597, 18.05], [9.369, 8.081, 23.533], [0.564, 8.343, 19.424], [2.291, 4.196, 19.675], [7.622, 4.126, 23.163], [5.912, 1.713, 19.787], [9.369, 5.275, 23.592], [4.095, 4.431, 17.992], [0.621, 4.124, 23.169], [0.422, 1.696, 17.96], [5.869, 2.835, 23.534], [9.345, 9.489, 19.889], [0.621, 0.341, 21.775], [0.622, 5.59, 21.776], [2.369, 2.835, 23.54], [9.372, 6.709, 22.063], [4.111, 8.12, 21.58], [9.326, 1.721, 19.989], [4.119, 5.594, 21.775], [6.025, 1.661, 16.192], [0.248, 9.606, 17.818], [0.708, 6.928, 18.005], [2.644, 5.436, 16.16], [3.97, 3.304, 15.737], [0.735, 5.112, 15.082], [2.042, 1.823, 13.094], [5.87, 7.213, 19.89], [3.667, 1.196, 14.545], [5.968, 4.305, 19.614], [8.638, 0.058, 12.679], [3.462, 7.41, 15.69], [4.031, 1.886, 17.776], [1.001, 7.994, 12.079], [8.749, 7.635, 14.739], [2.911, 9.606, 16.105], [2.301, 0.337, 17.958], [8.01, 4.212, 12.794], [1.448, 7.402, 14.566], [7.504, 2.054, 12.22]]}, "notes_on_the_results": {"known_limit": "Where our DFT code holds a lanthanide's 4f shell in the core, it uses pslibrary's PAW files with an added f projector. That projector was set by agreement with VASP, so a repeat in VASP isn't wholly independent. "}, "run_times": ["melt and quench of 2 cells with the learned potential PET-MAD, 64 runs (162 atoms): 2,143 to 5,808 s each on 4 vCPUs (AMD EPYC, Intel Xeon).", "r²SCAN relaxation in our DFT code, 128 runs (162 atoms): 126 to 911 s each on 16 vCPUs (AMD EPYC, Intel Xeon).", "HSE06 single point in our DFT code, 4 runs (162 atoms): 661 to 1,191 s each on 16 vCPUs (AMD EPYC, Intel Xeon)."]}